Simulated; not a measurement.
{"formula": "Ag4GaTe5", "space_group": "I4/m", "property": "orbital make-up of the electronic states", "method": {"name": "r²SCAN+rVV10, with Löwdin's projections of the states", "program": "our DFT code", "known_error": "In our tests on 61 crystals, our DFT code and VASP agreed within 0.05 eV on a centre and 1 point on a share nine times in ten, but another choice of orbitals often changes a share by 10 to 60% of itself, and typically moves a centre by 0.1 eV, or by 0.3 for an early metal's d and 0.7 for a metal's p."}, "notes": ["Our DFT code projects the states on free atoms' orbitals, made orthogonal by Löwdin's method, and our own script averages over energy, so counts and shares are approximate.", "A shell's centre is the mean energy of the middle 80% of its filled states, over all its element's atoms, and its marks are the means around their 10% and 90% points. Its count includes its share of the bonds, so a formally empty shell has one too.", "Energies are from the Fermi level, and states are counted down to −12 eV, or −17 for Ga 4s, Ga 4p, Te 5s and Te 5p. A shell may have gaps between its marks, so its centre is a mean and needn't be a level. Weight in a distant band can pull a mark far out, and the centre too.", "Densities of states are of both spins, and are converged to about 5%, except beside narrow peaks and in dips. Those at the Fermi level are averaged over about 0.1 eV, so beside a steep edge they take in its tail.", "The rest of the states lies in shells that aren't named, such as most elements' outer s, or in no orbital, as between the atoms. Most metals' empty p shells aren't projected on, so their neighbours' counts and shares take in part of that weight.", "These states are calculated without spin–orbit coupling, which would split Te 5p."], "values": {"filled_shells": {"Ag 4d": {"electrons_per_atom": 9.8, "centre_eV": -4.57, "lower_mark_eV": -5.4, "upper_mark_eV": -3.3}, "Ga 4s": {"electrons_per_atom": 1.3, "centre_eV": -6.43, "lower_mark_eV": -11.8, "upper_mark_eV": -2.6}, "Ga 4p": {"electrons_per_atom": 1.9, "centre_eV": null, "lower_mark_eV": null, "upper_mark_eV": -1.3}, "Te 5s": {"electrons_per_atom": 1.8, "centre_eV": -11.37, "lower_mark_eV": -12.3, "upper_mark_eV": -6.8}, "Te 5p": {"electrons_per_atom": 4.4, "centre_eV": -2.91, "lower_mark_eV": -5.7, "upper_mark_eV": -0.6}}, "states_at_the_fermi_level_per_eV_per_atom": 0.48, "mean_states_per_eV_per_atom_in_ranges_from_the_fermi_level": {"−1.5 to 0 eV": 0.55, "−0.3 to 0 eV": 0.51, "0 to 0.3 eV": 0.49, "0 to 1.5 eV": 0.3}, "shares_at_the_fermi_level_percent": {"Te 5p": 74, "Ag 4d": 13, "Ga 4s": 3, "Ga 4p": 2, "Te 5s": 2, "the rest": 6}, "states_at_the_fermi_level_per_eV_per_atom_of_its_element": {"Ag 4d": 0.16, "Ga 4s": 0.13, "Ga 4p": 0.1, "Te 5s": 0.016, "Te 5p": 0.71}}, "structure": {"cell": {"a": 9.184, "c": 5.768}, "sites": [["Ag", "8h", 0.2048, 0.3968, 0], ["Ga", "2a", 0, 0, 0], ["Te", "2b", 0, 0, 0.5], ["Te", "8h", 0.0874, 0.7064, 0]], "relaxed_in": "r²SCAN+rVV10", "starting_structure": "a calculated one from the Alexandria database"}, "ground_state": {"method": "r²SCAN+rVV10", "program": "our DFT code", "energy_above_hull_meV_per_atom": 74, "magnetic_order": "none"}, "notes_on_the_results": {"notes": ["Part of Ga 4p lies far down, among the s bands, which pull its lower mark down to −11.7 eV, and can pull its centre too, which comes out at −5.55 eV, so neither is given as a value.", "Within 1.5 eV of the Fermi level the density of states, per eV and atom and averaged over about 0.1 eV, is highest (0.65) at the lower end of that range. Within 1.5 eV of the Fermi level it is lowest (0.11) at +1.15 eV."]}, "run_times": {"this_property": ["Our DFT code, r²SCAN+rVV10 single point with density of states (10 atoms, 7×7×7 k-mesh, 14×14×14 k-mesh for the density of states): 61 s on 16 vCPUs (Intel Xeon)."]}}